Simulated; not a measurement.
{"material": "amorphous SiO₂/largely crystalline HfO₂ with an oxide layer of Mo, at 3.6×10¹⁴ cations/cm²", "family": "thinner and thicker dipole layers between amorphous silica and largely crystalline hafnia", "design": {"dopant": "Mo", "codopant": null, "share": 50, "cations": 4}, "added_cations_1e14_per_cm2": {"Mo": 3.63}, "method": "Learned potentials made this structure. NEP89 quenched the two films, and PET-MAD relaxed them, and then, with every mass set to 25 u, melted the middle of the stack at 5000 K, held it at 3200 K for 4.5 ps, cooled it to 1400 K in 9 ps and then to 100 K, and relaxed it. r²SCAN at 500 eV (PAW, Γ point, dipole correction) then relaxed it for up to 12 steps, towards 0.12 eV/Å. Atoms tagged 0 stayed where the potentials put them, and those tagged 2 moved as one body. The undoped stacks' and crystalline oxides' values were calculated beforehand in the DFT code, with the same PAW files. A threshold shift is the vacuum step of a blank, which is the same stack with a layer of HfO₂, less this stack's. The blank's layer has as many cations as this one. What HSE06 adds to the blank is taken from a blank with eight. No cell was tested for whether bonds still join the silica to the hafnia.", "check_against_measurements": "At this dose the method failed its check. With La, Al and Y, mean shifts from the blank were 0.165 V off, where predicting no shift gives 0.166, though the three came out in the measured order. From the stack with no layer, which wasn't the check's zero, they were 0.05 V off. The measured values were interpolated or scaled from other doses, and the other elements and quantities are unchecked at this one. No measured shift was compared for Mo.", "limits": "There is no silicon channel, gate metal or fixed charge, and the layer was put at the interface by hand. The potentials have no explicit long-range electrostatics. PET-MAD's energies favour large dipoles more than r²SCAN's do, so it probably exaggerates differences between layers. The slab's free faces can set its gap. The melt's height is fixed by an assumed volume for each oxide, which the added thickness mostly repeats.", "note": "This is one small glass. Its step scatters from glass to glass by 0.6 to 1.2 V, depending on the layer, so only the mean of many is a prediction. A state's shares are as the DFT code divides it among the atoms, and another division would give other shares.", "zero_of_the_shifts": "The blank only adds HfO₂ to HfO₂, which should shift nothing, yet its vacuum step lies 0.21 ± 0.05 V from that of the stack with no layer, for an unknown cause. So the zero of these shifts is unsure by about that much, and those from the blank were mostly more negative than the measured ones. This layer's mean shift is negative from the blank and positive from the stack with no layer, so the calculation doesn't show which way it moves a threshold.", "r2SCAN": {"vacuum_step_hafnia_less_silica_eV": -1.086, "slab_gap_eV": 2.818, "highest_filled_state_shares": {"Si": 0.0, "O": 0.96, "Hf": 0.04, "Mo": 0.01}, "lowest_empty_state_shares": {"Si": 0.0, "O": 0.37, "Hf": 0.04, "Mo": 0.59}, "threshold_shift_V": 0.074, "largest_force_left_eV_per_angstrom": 0.281, "dopants": {"Mo": {"effective_coordination_number": 4.44, "oxygen_bond_angstrom": 1.833, "share_of_its_oxygens_on_Si": 0.0, "share_of_its_oxygens_on_Hf": 0.85}}, "Si_O_Si_bridges": 48, "oxygens_on_one_Si": 0, "O_O_bonds": 0}, "structure_from_the_learned_potentials": {"cell_angstrom": [10.5, 10.5, 29.0], "elements": "Si O Si Si Si O O O O Si O O Si O O O O O Si O O Si O O Si Si O Si O Si O O O O Si O O Si O Si O O O Si Si O Si Si Si O Si O O O Si O O O O O O O O Si O O O O O Si O O Hf O Hf O O O O O O Hf O O O Hf Hf O Hf O O Hf Hf Hf O O Hf O Hf O O Hf Hf Hf O Hf O O O Hf O O Hf Hf Hf O O O O O O Hf O O Hf O O O O O O O O O O Hf O O Hf Hf O O O O O O O O O O Mo O Mo O O Mo O O Mo O", "tags": "0000100111000100000111001101100111011011100001101100001110011011110010002212121222122121222221112111211221222211221221211221112222211111121111111111111111111111", "positions_angstrom": [[8.664, 9.329, 6.386], [10.185, 8.838, 6.325], [7.684, 6.596, 6.239], [7.259, 2.282, 8.665], [7.818, 8.862, 11.781], [2.057, 10.131, 6.307], [5.978, 1.662, 7.872], [2.662, 5.512, 11.326], [4.496, 7.36, 12.001], [2.813, 2.391, 9.203], [9.453, 3.037, 5.393], [3.985, 9.291, 7.783], [4.941, 5.082, 6.413], [10.07, 10.425, 9.52], [10.035, 4.465, 7.642], [1.264, 8.725, 8.371], [8.048, 9.364, 7.906], [1.68, 3.224, 8.439], [7.469, 8.053, 8.706], [3.571, 9.699, 12.689], [3.566, 7.3, 9.593], [1.987, 9.86, 12.323], [6.226, 5.941, 5.896], [8.746, 0.332, 5.776], [5.283, 4.346, 9.308], [3.943, 6.358, 10.871], [8.416, 2.32, 7.55], [9.153, 0.762, 10.573], [4.193, 3.168, 9.433], [5.539, 1.998, 6.326], [4.389, 0.881, 6.055], [0.298, 6.155, 12.404], [8.567, 10.29, 11.708], [7.869, 1.454, 9.899], [3.386, 0.126, 7.097], [2.257, 2.052, 10.666], [0.474, 4.868, 10.102], [2.026, 5.938, 6.26], [4.456, 10.434, 15.174], [4.821, 8.935, 11.925], [6.772, 3.72, 9.234], [6.88, 1.986, 5.403], [7.811, 8.13, 5.638], [4.512, 8.522, 9.084], [0.859, 4.606, 8.556], [10.144, 1.814, 11.306], [1.138, 2.142, 11.797], [1.22, 8.806, 6.75], [1.14, 5.058, 11.576], [5.154, 5.331, 10.572], [9.922, 4.499, 6.013], [8.8, 5.603, 5.617], [1.813, 5.718, 7.861], [5.887, 7.891, 8.565], [10.389, 7.693, 12.142], [1.13, 3.641, 12.402], [6.35, 9.109, 12.456], [4.932, 5.23, 8.016], [3.539, 5.602, 5.794], [0.009, 7.989, 10.539], [1.677, 0.95, 12.865], [0.9, 5.006, 5.496], [4.791, 9.468, 10.382], [0.661, 9.243, 9.748], [7.729, 8.2, 10.292], [8.851, 7.917, 12.619], [4.967, 3.49, 6.102], [1.839, 7.519, 6.007], [1.832, 9.853, 10.708], [8.409, 1.913, 5.979], [7.998, 6.759, 7.854], [3.024, 1.074, 8.34], [6.196, 5.22, 22.082], [7.307, 3.47, 21.791], [4.295, 0.005, 19.48], [10.029, 10.468, 21.594], [0.511, 6.867, 17.968], [7.638, 1.721, 23.605], [5.208, 7.36, 14.947], [4.829, 1.718, 23.557], [10.028, 3.463, 21.59], [3.531, 10.467, 23.18], [5.457, 10.45, 17.831], [2.059, 10.467, 21.788], [7.309, 10.472, 21.792], [2.95, 1.08, 14.861], [0.944, 1.717, 22.071], [5.504, 5.209, 19.928], [0.946, 8.717, 22.073], [2.387, 8.718, 23.603], [2.386, 1.72, 23.596], [8.783, 3.468, 23.178], [0.946, 5.216, 22.072], [4.624, 3.383, 19.514], [3.663, 2.152, 16.578], [8.182, 7.094, 17.95], [6.196, 8.722, 22.08], [2.555, 10.414, 18.062], [9.677, 6.798, 19.495], [8.626, 5.157, 19.598], [4.78, 10.47, 21.597], [4.729, 7.045, 19.515], [1.631, 5.19, 18.01], [8.783, 10.47, 23.18], [7.64, 5.219, 23.607], [9.738, 3.552, 19.533], [10.081, 1.718, 23.55], [4.83, 5.219, 23.556], [2.058, 6.967, 21.79], [6.193, 1.721, 22.081], [8.721, 8.628, 19.725], [0.707, 5.234, 19.977], [3.532, 6.967, 23.182], [3.529, 3.467, 23.18], [9.896, 10.371, 19.387], [10.026, 6.966, 21.59], [4.83, 8.717, 23.553], [8.077, 10.397, 18.35], [2.386, 5.217, 23.602], [2.781, 6.611, 13.899], [5.872, 1.646, 19.861], [8.786, 6.968, 23.181], [7.64, 8.724, 23.607], [5.624, 3.25, 17.795], [1.849, 1.931, 18.184], [2.927, 3.782, 18.589], [4.778, 6.968, 21.597], [10.081, 5.216, 23.546], [4.778, 3.468, 21.598], [2.058, 3.469, 21.785], [10.082, 8.713, 23.549], [0.741, 8.829, 19.889], [3.461, 8.706, 19.726], [6.107, 8.686, 19.923], [8.364, 2.296, 18.986], [1.978, 8.411, 18.273], [10.488, 0.991, 17.773], [7.308, 6.971, 21.797], [5.18, 8.957, 16.174], [6.853, 1.569, 18.0], [4.975, 4.825, 15.534], [2.493, 5.301, 16.194], [0.591, 1.698, 19.956], [1.668, 9.951, 15.023], [3.32, 1.704, 19.701], [6.617, 2.18, 15.862], [5.587, 7.651, 17.799], [7.196, 9.026, 16.48], [0.432, 3.569, 17.902], [9.392, 0.197, 15.177], [5.057, 3.057, 15.775], [4.317, 2.538, 14.193], [3.622, 6.473, 15.335], [1.383, 1.703, 16.004], [0.168, 9.166, 17.3], [7.317, 8.578, 18.254], [3.213, 7.982, 16.427], [0.935, 8.743, 12.84], [0.298, 0.041, 16.092], [3.011, 6.551, 18.672]]}, "structure_after_r2SCAN": {"cell_angstrom": [10.5, 10.5, 29.0], "elements": "Si O Si Si Si O O O O Si O O Si O O O O O Si O O Si O O Si Si O Si O Si O O O O Si O O Si O Si O O O Si Si O Si Si Si O Si O O O Si O O O O O O O O Si O O O O O Si O O Hf O Hf O O O O O O Hf O O O Hf Hf O Hf O O Hf Hf Hf O O Hf O Hf O O Hf Hf Hf O Hf O O O Hf O O Hf Hf Hf O O O O O O Hf O O Hf O O O O O O O O O O Hf O O Hf Hf O O O O O O O O O O Mo O Mo O O Mo O O Mo O", "tags": "0000100111000100000111001101100111011011100001101100001110011011110010002212121222122121222221112111211221222211221221211221112222211111121111111111111111111111", "positions_angstrom": [[8.664, 9.329, 6.386], [10.185, 8.838, 6.325], [7.684, 6.596, 6.239], [7.259, 2.282, 8.665], [7.854, 8.839, 11.78], [2.057, 10.131, 6.307], [5.978, 1.662, 7.872], [2.669, 5.504, 11.378], [4.424, 7.366, 12.069], [2.806, 2.387, 9.215], [9.453, 3.037, 5.393], [3.985, 9.291, 7.783], [4.941, 5.082, 6.413], [10.095, 10.412, 9.542], [10.035, 4.465, 7.642], [1.264, 8.725, 8.371], [8.048, 9.364, 7.906], [1.68, 3.224, 8.439], [7.469, 8.053, 8.706], [3.63, 9.737, 12.718], [3.572, 7.301, 9.616], [2.05, 9.9, 12.344], [6.226, 5.941, 5.896], [8.746, 0.332, 5.776], [5.273, 4.355, 9.32], [3.933, 6.364, 10.909], [8.416, 2.32, 7.55], [9.161, 0.76, 10.573], [4.18, 3.179, 9.441], [5.539, 1.998, 6.326], [4.389, 0.881, 6.055], [0.32, 6.157, 12.428], [8.558, 10.291, 11.7], [7.877, 1.443, 9.885], [3.386, 0.126, 7.097], [2.249, 2.046, 10.676], [0.497, 4.878, 10.107], [2.026, 5.938, 6.26], [3.468, 10.214, 15.874], [4.831, 8.929, 11.947], [6.761, 3.717, 9.232], [6.88, 1.986, 5.403], [7.811, 8.13, 5.638], [4.512, 8.522, 9.084], [0.859, 4.606, 8.556], [10.134, 1.833, 11.293], [1.133, 2.12, 11.819], [1.22, 8.806, 6.75], [1.142, 5.048, 11.599], [5.151, 5.347, 10.582], [9.922, 4.499, 6.013], [8.8, 5.603, 5.617], [1.813, 5.718, 7.861], [5.887, 7.891, 8.565], [10.463, 7.712, 12.192], [1.115, 3.628, 12.412], [6.378, 9.037, 12.447], [4.932, 5.23, 8.016], [3.539, 5.602, 5.794], [0.074, 7.998, 10.586], [1.614, 0.929, 12.878], [0.9, 5.006, 5.496], [4.808, 9.445, 10.393], [0.706, 9.246, 9.774], [7.768, 8.177, 10.287], [8.914, 7.947, 12.64], [4.967, 3.49, 6.102], [1.839, 7.519, 6.007], [1.886, 9.848, 10.723], [8.409, 1.913, 5.979], [7.998, 6.759, 7.854], [3.024, 1.074, 8.34], [5.334, 5.026, 22.94], [6.445, 3.276, 22.649], [3.496, -0.254, 20.323], [9.167, 10.274, 22.452], [-0.367, 6.656, 18.825], [6.776, 1.527, 24.463], [4.416, 7.274, 15.77], [3.967, 1.524, 24.415], [9.166, 3.269, 22.447], [2.669, 10.274, 24.038], [4.664, 10.307, 18.644], [1.197, 10.273, 22.646], [6.447, 10.279, 22.65], [2.228, 1.123, 15.628], [0.082, 1.524, 22.928], [4.622, 5.02, 20.789], [0.084, 8.524, 22.931], [1.525, 8.525, 24.461], [1.524, 1.526, 24.454], [7.922, 3.274, 24.036], [0.084, 5.022, 22.93], [3.797, 3.182, 20.35], [3.079, 1.988, 17.384], [7.334, 6.855, 18.768], [5.334, 8.528, 22.938], [1.899, 10.168, 18.893], [8.812, 6.623, 20.336], [7.784, 4.926, 20.407], [3.918, 10.277, 22.455], [3.835, 6.854, 20.375], [0.779, 4.954, 18.825], [7.921, 10.276, 24.038], [6.778, 5.025, 24.465], [8.916, 3.347, 20.405], [9.219, 1.525, 24.408], [3.968, 5.025, 24.414], [1.196, 6.774, 22.647], [5.331, 1.527, 22.939], [7.813, 8.446, 20.544], [-0.144, 5.003, 20.819], [2.67, 6.773, 24.039], [2.667, 3.274, 24.038], [8.861, 10.302, 20.304], [9.164, 6.773, 22.448], [3.968, 8.524, 24.411], [7.23, 10.126, 19.035], [1.525, 5.024, 24.46], [2.31, 6.107, 14.596], [5.076, 1.45, 20.736], [7.924, 6.774, 24.039], [6.778, 8.53, 24.465], [4.937, 3.083, 18.714], [1.022, 1.619, 19.124], [2.106, 3.544, 19.375], [3.916, 6.774, 22.455], [9.22, 5.022, 24.404], [3.916, 3.274, 22.456], [1.197, 3.276, 22.643], [9.22, 8.519, 24.407], [-0.177, 8.686, 20.622], [2.584, 8.484, 20.607], [5.216, 8.528, 20.757], [7.709, 1.783, 20.045], [1.126, 8.201, 19.069], [9.839, 0.359, 18.647], [6.446, 6.778, 22.655], [4.223, 8.809, 17.006], [6.074, 1.334, 18.921], [4.303, 4.719, 16.52], [1.663, 5.19, 17.017], [-0.225, 1.514, 20.819], [0.703, 10.326, 15.211], [2.535, 1.476, 20.566], [5.97, 1.98, 16.804], [4.691, 7.472, 18.651], [6.284, 8.743, 17.272], [-0.418, 3.286, 18.764], [8.546, 0.053, 16.096], [4.444, 2.906, 16.657], [3.718, 2.487, 15.043], [2.958, 6.174, 16.132], [0.748, 1.481, 16.994], [-0.119, 8.726, 17.366], [6.44, 8.328, 19.024], [2.439, 7.744, 17.229], [1.052, 8.729, 12.885], [-0.392, -0.153, 16.703], [2.125, 6.34, 19.513]]}, "run_times": ["melt and quench of 2 cells with the learned potential PET-MAD, 64 runs (160 atoms): 2,015 to 5,347 s each on 4 vCPUs (AMD EPYC, Intel Xeon).", "r²SCAN relaxation, 128 runs (160 atoms): 120 to 696 s each on 16 vCPUs (AMD EPYC, Intel Xeon).", "HSE06 single point, 4 runs (160 atoms): 704 to 788 s each on 16 vCPUs (AMD EPYC, Intel Xeon)."]}